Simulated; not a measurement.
{"formula": "Si", "space_group": "Cm", "property": "spin–orbit splittings at the band edges", "method": {"name": "r²SCAN with spin–orbit coupling", "program": "dft", "known_error": "In our tests on 11 semiconductors with no atom heavier than tellurium, r²SCAN's split-off energies were typically 5% under the measured ones (in Carrier and Wei, arXiv:cond-mat/0403409), while its gaps are usually too narrow, and its spin splittings have had only one test against measurement (Sakano et al., arXiv:1205.3005)."}, "notes": ["The bands, and so the gap, were made self-consistent with spin–orbit coupling, with no atom moved.", "Coordinates of k are in the reciprocal axes of the conventional cell.", "The remaining notes are on the crystal's structure and ground state.", "The gap in r²SCAN is typically 20 to 30% too narrow, by our tests."], "caution": "The crystal's structure or ground state is in some doubt; see the notes after the results.", "structure": {"cell": {"a": 8.826, "b": 11.481, "c": 7.56, "beta": 116.57}, "sites": [["Si", "2a", 0, 0, 0], ["Si", "2a", 0.0192, 0, 0.4763], ["Si", "2a", 0.162, 0, 0.8235], ["Si", "2a", 0.2074, 0, 0.3316], ["Si", "4b", 0.0361, 0.3962, 0.7708], ["Si", "4b", 0.0605, 0.3997, 0.2595], ["Si", "4b", 0.3152, 0.3439, 0.9853], ["Si", "4b", 0.3316, 0.3435, 0.3134], ["Si", "4b", 0.3723, 0.1502, 0.9343], ["Si", "4b", 0.4117, 0.154, 0.4353]], "relaxed_in": "r²SCAN", "starting_structure": "a calculated one from the Open Quantum Materials Database"}, "values": {"r²SCAN_gap_without_the_coupling_eV": 1.39, "r²SCAN_gap_with_the_coupling_eV": 1.39, "valence_top_at": "zone-boundary point k = (0, 1, 0)", "conduction_bottom_at": "zone-boundary point k = (0, 1, 0)", "valence_spin_splitting_meV": 0, "valence_spin_splitting_coefficient_α_eV_Å": "under 0.05", "conduction_spin_splitting_meV": 0, "conduction_spin_splitting_coefficient_α_eV_Å": "under 0.05"}, "measured": ["Measured on Si (Fd-3m): band gap 1.11 eV (300 K).", "Measured on Si (diamond structure, Fd-3m): band gap 1.12 eV.", "Measured on Si (phase not stated): band gap 1.17 eV (indirect, X valley)."], "ground_state": {"method": "r²SCAN", "program": "dft", "energy_above_hull_meV_per_atom": 87, "magnetic_order": "none"}, "notes_on_the_results": {"notes": ["Without the coupling, neither edge is a threefold level that lies clear of the other bands, so no split-off energy is given.", "Spins at the valence edge: the band's two branches lie within 1 meV of each other. Near the zone-boundary point k = (0, 1, 0) they have no splitting that is linear in k, or one with a coefficient under 0.05 eV Å. The fit gives about 0.010, which is too small to be resolved here.", "Spins at the conduction edge: the band's two branches lie within 1 meV of each other. Near the zone-boundary point k = (0, 1, 0) they have no splitting that is linear in k, or one with a coefficient under 0.05 eV Å. The fit gives about 0.012, which is too small to be resolved here.", "The remaining notes are on the crystal's structure and ground state.", "Another structure of this formula, a measured one (COD 4104917) in space group Fd-3m, lies 87 meV per atom below the crystal."]}, "run_times": {"this_property": ["r²SCAN+SOC single point with band energies (16 atoms, 36 k-points, with a search for the band edges over many further k-points): 33 s on 16 vCPUs (AMD EPYC)."]}}